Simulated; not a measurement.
{"reaction": "[Ce(H₂O)₉]⁴⁺ + F⁻ ⇌ [CeF(H₂O)₇]³⁺ + 2 H₂O", "what": "Binding of F⁻, to give Ce(IV) with 1 × fluoride, at a net charge of +3", "ligand": {"name": "fluoride", "as_a_neutral_molecule": "HF", "SMILES_without_its_movable_protons,_and_with_its_donors_numbered": "[F-:1]"}, "about": "An equilibrium in water at 25 °C and infinite dilution, of the sort that decides what wet etches, cleans and polishes dissolve and keep in solution. A complex here has one central atom, and is given in its lowest form found, with whatever number of bound waters that has. Ions and ligands are crossed to fill series, so many of these species would really precipitate, polymerise or react further, or form too slowly to be seen, and none of that is considered.", "series": ["Binding of F⁻, to give M(IV) with 1 × fluoride, at a net charge of +3", "Binding of L, with a charge of −1, to give Ce(IV) with 1 × L, at a net charge of +3", "Binding of F⁻, to give Ce(IV) with n × fluoride, at a net charge of +4 − n"], "method": {"solvent": "There are two models of the water, both inside a continuum. The fuller one gives each solute 12 explicit outer waters, beyond any that are bound to its centre. The other has no outer waters. The continuum has no hydrogen bonds, and hydrates small or highly charged ions too weakly, so without outer waters a reaction that neutralises charge is often too favourable by many powers of ten.", "structures": "The learned potential OrbMol-v2, with a cheap continuum and corrections from DFT, searched the number of bound waters, the donors, the protons' places, the shape and the conformation. The lowest forms were then relaxed in B3LYP-D4 by PySCF, in C-PCM water with SMD's radii, with def2-SVP on H to F, def2-TZVP on heavier atoms (less the main groups' f functions), and diffuse functions on N, chalcogens and halogens. They were ranked by their free energy in ωB97M-V, the main method, less 8 kJ/mol for each bound water, which is our estimate of its gain from outer waters. The lowest was given outer waters, as were any close second and any likely form with one or two more bound waters, which may last only among outer ones. The lowest of those was then taken, by that method and the potential's vibrations, or by DFT's own where those were in doubt. It's used in every method. The model with no outer waters uses the form from which that cluster was begun, which needn't be its own lowest. Except under its clusters, a species is described below as it is with no outer waters.", "outer_waters": "The learned potential searched about 250 arrangements of the outer waters on that form, and B3LYP-D4 relaxed the whole of the likeliest cluster in which the solute keeps its protons and ligands. Its vibrations are from one-sided differences of DFT's forces, less the potential's estimate of their anharmonic error. A solute X has the chemical potential of X(H₂O)₁₂, less that of (H₂O)₁₂ at a twelfth of the liquid's concentration. One minimum so stands for the liquid's many arrangements. Bound waters may come off as it relaxes, which leaves more than 12 outer ones, and those further ones are subtracted at water's own chemical potential. The solute's conformation isn't searched again among the waters, so it may keep an inner hydrogen bond that they would really open. A free ligand, or an ion with only water's ligands, usually has the mean of two or three independent searches. Any CCSD(T) value with outer waters is ωB97M-V's, plus what CCSD(T) changes in the reaction without them, in which each proton is for this counted as H₃O⁺ less H₂O. There is none if a species has another form among the waters.", "free_energies": "All methods share the terms for nuclear motion: a rigid rotor with B3LYP-D4's unscaled harmonic vibrations, from differences of its forces, with Grimme's free-rotor entropy for modes under about 100 cm⁻¹. Small imaginary wavenumbers, which waters' nearly free turns often give, count as real. The terms include the spin's multiplicity and the symmetry number, which for a complex and its clusters is that of its donors on the nearest ideal polyhedron, halved if it's chiral and its ligand isn't. A linear complex has the whole molecule's, if that is larger. Other forms, conformers and orbital degeneracy aren't counted. Solutes are at 1 mol/L, and water is the pure liquid.", "stand_ins": "So it searched again, with a closed-shell element standing in for the centre, for the outer waters of [Ce(H₂O)₉]⁴⁺, and for the forms and outer waters of [CeF(H₂O)₇]³⁺. DFT relaxed both results with the real element, and the second was taken if it was clearly lower or a new form.", "energies": "Final energies are single points by PySCF, in the def2-TZVPD basis with density fitting, in SMD's continuum of water at 25 °C, with SMD18's radii for Br and I and at least 2 Å for each metal. Elements past Kr have def2's scalar-relativistic core potentials, and there is no other relativity, no spin–orbit coupling and no counterpoise correction. The second continuum is C-PCM, with 1.2 times the van der Waals radii (1.32 Å for H, and at least 2.4 Å for metals) and no surface tensions. The values in a vacuum are on the same structures. There most ions with two or more negative charges don't bind their last electrons, which only the basis holds in. Ce has def2-TZVP, with no diffuse functions.", "water": "With outer waters, a water molecule's chemical potential is the step from (H₂O)₁₂ to (H₂O)₁₃, by the means of about 16 searches of each. Without them, it's that of one molecule in the continuum, at 55.34 mol/L.", "properties": "Charges, spins and Wiberg's bond orders are of ωB97M-V's orbitals in SMD, in intrinsic atomic orbitals that are built on the free atoms' Hartree–Fock orbitals. The frontier levels are that calculation's too, where the lowest empty one is often a diffuse state, and the dipole is about the centre of mass.", "tests": "Of 464 species that were searched again with twice the starts, 13 came out over 14 kJ/mol lower with outer waters, which is 2.5 powers of ten in a constant, and 13 as much higher. The largest fall was 25 kJ/mol. Of 925 searches of outer waters on ions that had several, 1 ended over 25 kJ/mol above their middle one, or the lower of two. Such a stray is left out, but wouldn't be noticed in a complex with a ligand, which nearly always has only one. In 189 reactions with no outer waters, ωB97M-V/def2-QZVPPD was 2.9 kJ/mol from the main method on average (4.2% of their free energies' mean size). In 189 reactions with no outer waters, ωB97M-V by Psi4 was 0.9 kJ/mol from the main method on average (1.3% of their free energies' mean size).", "runs": "The runs below include those on rival forms, whose warnings needn't apply to the forms that are used."}, "results": [{"model": "with 12 outer waters", "equation": "[Ce(H₂O)₉]⁴⁺ + F⁻ ⇌ [CeF(H₂O)₇]³⁺ + 2 H₂O", "known_error": "Against 553 binding constants that were measured, or follow from measured constants, ωB97M-V's values with 12 outer waters were 2.5 powers of ten off on average (50% of their mean size), with a mean error of +1.8. The other methods' average misses were: PBE0-D3(BJ) 3.3, r²SCAN-D4 2.9, CCSD(T) 2.5 (on 131). Between like-charged cases that differ only in the ion or the ligand, the 2741 changes were off by 67% of their measured mean size, and 92% of the 1754 of a power of ten or more had the right sign. Within one oxidation state, the 2708 changes were off by 67% of their measured mean size, and 92% of the 1736 of a power of ten or more had the right sign. The check of ωB97M-V, whose marks were 2 powers of ten, 50% and 85%, was missed. For the 270 with a ligand that we class, like this one, as binding by one donor, the mean error was +0.3, with a standard deviation of 1.9. For the 3 with this case's charges, the mean error was +0.4. For the 44 with this ligand, the mean error was +0.1, with a standard deviation of 1.5. Too few have this ion to give an error for those.", "scatter": "Independent searches of one solute's outer waters scatter by about 6 kJ/mol, which here is a standard deviation of about 1.4 in the value.", "log₁₀ K of binding": {"ωB97M-V": 6.3, "PBE0-D3(BJ)": 9.2, "r²SCAN-D4": 6.9}, "agreement": "The 3 methods agree in sign, and span 2.9, or 46% of ωB97M-V's value. They share the structures and the model of the water, whose errors aren't in that spread."}, {"model": "with no outer waters", "equation": "[Ce(H₂O)₉]⁴⁺ + F⁻ ⇌ [CeF(H₂O)₇]³⁺ + 2 H₂O", "known_error": "Against 553 binding constants that were measured, or follow from measured constants, ωB97M-V's values with no outer waters were 9.3 powers of ten off on average (185% of their mean size), with a mean error of +9.3. The other methods' average misses were: PBE0-D3(BJ) 10.0, r²SCAN-D4 10.1, LC-ωPBE-D3(BJ) 10.4, CCSD(T) 9.1 (on 188). Between like-charged cases that differ only in the ion or the ligand, the 2741 changes were off by 121% of their measured mean size, and 93% of the 1754 of a power of ten or more had the right sign. Within one oxidation state, the 2708 changes were off by 120% of their measured mean size, and 93% of the 1736 of a power of ten or more had the right sign. The check of ωB97M-V, whose marks were 2 powers of ten, 50% and 85%, was missed. For the 270 with a ligand that we class, like this one, as binding by one donor, the mean error was +6.9, with a standard deviation of 5.1. For the 3 with this case's charges, the mean error was +13.9. For the 44 with this ligand, the mean error was +14.4, with a standard deviation of 3.7. Too few have this ion to give an error for those.", "log₁₀ K of binding": {"ωB97M-V": 28.3, "PBE0-D3(BJ)": 29.5, "r²SCAN-D4": 29.0, "LC-ωPBE-D3(BJ)": 29.9}, "agreement": "The 4 methods agree in sign, and span 1.6, or 6% of ωB97M-V's value. They share the structures and the model of the water, whose errors aren't in that spread.", "in_another_continuum": {"ωB97M-V in C-PCM": 35.1}}], "free_energy's_parts_kJ_per_mol": {"ωB97M-V energy in a vacuum": -1619.2, "ωB97M-V SMD solvation": 1499.6, "B3LYP-D4 nuclear motion, with spin and symmetry": -42.1, "total with no outer waters": -161.7, "ωB97M-V change to the model with outer waters": 126.0, "total with 12 outer waters": -35.8}, "species": [{"species": "[Ce(H₂O)₉]⁴⁺", "spin": "singlet", "coordination_number": 9, "shape": "tricapped trigonal prismatic", "bonds_to_the_centre": [{"donor": "H₂O", "B3LYP-D4_lengths_Å": [2.429, 2.435, 2.435, 2.436, 2.44, 2.449, 2.452, 2.456, 2.459], "ωB97M-V_bond_orders": [0.47, 0.47, 0.47, 0.47, 0.46, 0.46, 0.44, 0.44, 0.44]}], "ωB97M-V_charges_e": {"Ce": 1.57, "H₂O, on average": 0.27}, "most_positive_proton": {"on": "O", "ωB97M-V_charge_e": 0.445, "B3LYP-D4_bond_length_Å": 0.973}, "ωB97M-V_levels_eV": {"highest filled": -12.824, "lowest empty": -3.709}, "ωB97M-V_dipole_D": 1.84, "ωB97M-V_SMD_solvation_energy_kJ_per_mol": -3161.9, "B3LYP-D4_zero_point_energy_kJ_per_mol": 577.0, "symmetry_number": 6, "searched": {"relaxations by the learned potential": 264, "constitutions ranked by DFT": 10, "forms that DFT began to relax": 6}, "other_forms": [{"form": "[Ce(H₂O)₈]⁴⁺", "spin": "singlet", "shape": "square antiprismatic", "donors": {"H₂O": 8}, "free_energy_above_it_with_no_outer_waters_kJ_per_mol": {"ωB97M-V": 5.7, "PBE0-D3(BJ)": -0.1, "r²SCAN-D4": 8.8, "LC-ωPBE-D3(BJ)": -2.1}}], "forms_compared_with_outer_waters": {"about": "Each is from its own search, and as DFT left it. Their free energies are by ωB97M-V and the learned potential's vibrations, and are unsure by about 10 kJ/mol. ", "forms": [{"form": "[Ce(H₂O)₉]⁴⁺", "spin": "singlet", "shape": "tricapped trigonal prismatic", "donors": {"H₂O": 9}, "free_energy_kJ_per_mol": 0}, {"form": "[Ce(H₂O)₈]⁴⁺", "spin": "singlet", "shape": "square antiprismatic", "donors": {"H₂O": 8}, "free_energy_kJ_per_mol": 7}]}, "its_clusters_with_outer_waters": [{"hydrogen_bonds_given_to_the_outer_waters": 18, "hydrogen_bonds_taken_from_them": 1, "ωB97M-V_charge_on_them_e": 1.22, "B3LYP-D4_bonds_to_the_centre_Å": {"H₂O": [2.387, 2.39, 2.406, 2.432, 2.459, 2.478, 2.481, 2.488, 2.496]}, "ωB97M-V_chemical_potential_less_that_with_no_outer_waters_kJ_per_mol": -79.1}, {"hydrogen_bonds_given_to_the_outer_waters": 18, "hydrogen_bonds_taken_from_them": 1, "ωB97M-V_charge_on_them_e": 1.19, "B3LYP-D4_bonds_to_the_centre_Å": {"H₂O": [2.365, 2.428, 2.446, 2.448, 2.453, 2.468, 2.47, 2.48, 2.505]}, "ωB97M-V_chemical_potential_less_that_with_no_outer_waters_kJ_per_mol": -78.7}]}, {"species": "F⁻", "spin": "singlet", "ωB97M-V_most_negative_donor's_charge_e": -1.0, "ωB97M-V_levels_eV": {"highest filled": -10.196, "lowest empty": 3.901}, "ωB97M-V_dipole_D": 0.0, "ωB97M-V_SMD_solvation_energy_kJ_per_mol": -358.7, "B3LYP-D4_zero_point_energy_kJ_per_mol": 0.0, "symmetry_number": 1, "its_clusters_with_outer_waters": [{"hydrogen_bonds_given_to_the_outer_waters": 0, "hydrogen_bonds_taken_from_them": 5, "ωB97M-V_charge_on_them_e": -0.36, "ωB97M-V_chemical_potential_less_that_with_no_outer_waters_kJ_per_mol": -73.5}, {"hydrogen_bonds_given_to_the_outer_waters": 0, "hydrogen_bonds_taken_from_them": 4, "ωB97M-V_charge_on_them_e": -0.35, "ωB97M-V_chemical_potential_less_that_with_no_outer_waters_kJ_per_mol": -68.4}, {"hydrogen_bonds_given_to_the_outer_waters": 0, "hydrogen_bonds_taken_from_them": 4, "ωB97M-V_charge_on_them_e": -0.33, "ωB97M-V_chemical_potential_less_that_with_no_outer_waters_kJ_per_mol": -70.5}]}, {"species": "[CeF(H₂O)₇]³⁺", "spin": "singlet", "coordination_number": 8, "shape": "square antiprismatic", "bonds_to_the_centre": [{"donor": "F", "B3LYP-D4_lengths_Å": [2.047], "ωB97M-V_bond_orders": [1.11]}, {"donor": "H₂O", "B3LYP-D4_lengths_Å": [2.435, 2.445, 2.447, 2.45, 2.464, 2.467, 2.474], "ωB97M-V_bond_orders": [0.44, 0.44, 0.43, 0.43, 0.42, 0.42, 0.41]}], "ωB97M-V_charges_e": {"Ce": 1.58, "F": -0.34, "H₂O, on average": 0.25}, "most_positive_proton": {"on": "O", "ωB97M-V_charge_e": 0.445, "B3LYP-D4_bond_length_Å": 0.972}, "ωB97M-V_levels_eV": {"highest filled": -12.682, "lowest empty": -3.069}, "ωB97M-V_dipole_D": 14.67, "ωB97M-V_SMD_solvation_energy_kJ_per_mol": -1959.4, "B3LYP-D4_zero_point_energy_kJ_per_mol": 448.8, "symmetry_number": 1, "searched": {"relaxations by the learned potential": 396, "constitutions ranked by DFT": 25, "forms that DFT began to relax": 12}, "other_forms": [{"form": "[CeF(H₂O)₈]³⁺", "spin": "singlet", "shape": "tricapped trigonal prismatic", "donors": {"F": 1, "H₂O": 8}, "free_energy_above_it_with_no_outer_waters_kJ_per_mol": {"ωB97M-V": 2.8, "PBE0-D3(BJ)": 8.7, "r²SCAN-D4": 0.2, "LC-ωPBE-D3(BJ)": 11.0}}, {"form": "[CeF(H₂O)₆]³⁺", "spin": "singlet", "shape": "pentagonal bipyramidal", "donors": {"F": 1, "H₂O": 6}, "free_energy_above_it_with_no_outer_waters_kJ_per_mol": {"ωB97M-V": 14.9, "PBE0-D3(BJ)": 10.0, "r²SCAN-D4": 19.3, "LC-ωPBE-D3(BJ)": 7.3}}], "B3LYP-D4_harmonic_wavenumbers_cm⁻¹": "34 59 75 84 101 102 111 122 125 130 141 144 149 153 156 167 171 182 202 223 238 248 258 262 276 283 305 331 340 345 352 356 409 454 492 493 508 514 517 541 555 636 1550 1558 1559 1560 1566 1566 1572 3720 3724 3725 3727 3729 3730 3734 3804 3808 3808 3810 3811 3812 3815", "B3LYP-D4_atoms_Å": "Ce 0.000 0.000 0.000; F 0.364 -1.449 -1.400; O 0.109 2.398 0.570; O 0.209 1.217 -2.110; O 2.355 0.649 -0.144; O -0.627 0.257 2.369; O 1.309 -1.604 1.311; O -2.241 0.828 -0.476; O -1.665 -1.776 0.440; H -2.914 0.715 0.217; H -1.128 1.055 2.611; H -2.333 -1.596 1.123; H -0.158 0.828 -2.922; H 0.858 2.664 1.131; H 2.562 1.499 -0.569; H 2.071 -2.033 0.886; H -2.314 1.746 -0.786; H -0.686 2.782 0.976; H -1.069 -0.490 2.807; H -1.283 -2.642 0.665; H 2.878 0.613 0.675; H 1.611 -1.317 2.190; H -0.049 2.154 -2.111", "forms_compared_with_outer_waters": {"about": "Each is from its own search, and as DFT left it. Their free energies are by ωB97M-V and the learned potential's vibrations, and are unsure by about 10 kJ/mol. ", "forms": [{"form": "[CeF(H₂O)₇]³⁺", "spin": "singlet", "shape": "square antiprismatic", "donors": {"F": 1, "H₂O": 7}, "free_energy_kJ_per_mol": 0}, {"form": "[CeF(H₂O)₇]³⁺", "spin": "singlet", "shape": "dodecahedral", "donors": {"F": 1, "H₂O": 7}, "free_energy_kJ_per_mol": 3}]}, "its_clusters_with_outer_waters": [{"hydrogen_bonds_given_to_the_outer_waters": 12, "hydrogen_bonds_taken_from_them": 1, "ωB97M-V_charge_on_them_e": 0.83, "B3LYP-D4_bonds_to_the_centre_Å": {"F": [2.071], "H₂O": [2.344, 2.422, 2.443, 2.504, 2.505, 2.507, 2.508]}, "ωB97M-V_chemical_potential_less_that_with_no_outer_waters_kJ_per_mol": -41.8}], "the_first_cluster's_B3LYP-D4_atoms_Å": "Ce 0.000 0.000 0.000; F 1.865 -0.576 -0.692; O -1.327 2.065 0.505; O 0.777 1.914 -1.418; O 1.288 1.325 1.567; O -2.245 -0.562 0.967; O 0.401 -1.410 1.953; O -1.355 0.034 -1.913; O -0.347 -2.371 -0.726; H -2.138 -0.595 -1.998; H -2.297 -0.171 1.882; H -0.809 -2.506 -1.568; H 0.029 2.290 -1.941; H -1.347 2.257 1.456; H 1.359 2.285 1.342; H -0.248 -2.148 2.025; H -1.574 0.915 -2.319; H -2.264 1.918 0.251; H -2.939 -0.063 0.471; H -0.852 -2.880 -0.044; H 0.967 1.229 2.499; H 0.355 -0.888 2.795; H 1.083 2.649 -0.836; O -2.504 4.984 1.108; H -2.804 4.619 0.243; H -1.538 5.034 1.036; O -3.350 -1.656 -2.116; H -4.163 -1.100 -2.151; H -3.415 -2.146 -1.281; O 0.213 0.470 3.877; H -0.770 0.599 3.857; H 0.492 0.499 4.804; O -5.521 2.060 1.947; H -4.790 2.507 2.437; H -5.798 1.326 2.517; O -3.287 3.238 3.037; H -2.961 3.873 2.343; H -3.364 3.755 3.853; O -3.960 1.333 -0.145; H -4.494 0.927 -0.866; H -4.593 1.530 0.594; O 1.473 3.799 0.482; H 2.314 4.283 0.489; H 0.786 4.465 0.651; O -2.423 0.671 3.386; H -3.040 0.271 4.019; H -2.725 1.608 3.270; O -1.616 -3.217 1.501; H -2.295 -2.517 1.449; H -2.045 -4.012 1.851; O -1.522 2.556 -2.778; H -2.209 3.099 -2.315; H -1.569 2.790 -3.717; O -5.441 0.138 -2.160; H -5.552 0.629 -2.990; H -6.334 -0.154 -1.916; O -3.409 3.817 -1.251; H -4.156 4.259 -1.684; H -3.767 2.973 -0.884"}], "run_times": ["a search by a learned potential (OrbMol-v2, with a cheap continuum), with single points by B3LYP-D4 in C-PCM water in PySCF, 3 runs (3 to 31 atoms): 18 to 586 s each on 8 vCPUs (AMD EPYC).", "relaxation of the likeliest forms by B3LYP-D4 in C-PCM water, in PySCF, 3 runs (26 to 31 atoms): 1,517 to 1,950 s each on 16 vCPUs (AMD EPYC, Intel Xeon).", "a search by a learned potential (OrbMol-v2, with a cheap continuum), with single points and forces by B3LYP-D4 in C-PCM water in PySCF, 2 runs (29 to 31 atoms): 611 to 849 s each on 8 vCPUs (AMD EPYC).", "relaxation of the likeliest forms by B3LYP-D4 in C-PCM water, in PySCF (3 atoms): 17 s on 4 vCPUs (AMD EPYC).", "vibrations by B3LYP-D4 in C-PCM water, in PySCF (3 atoms): 5 s on 4 vCPUs (AMD EPYC).", "def2-TZVPD single points in PySCF, in four functionals in SMD water, and in ωB97M-V also in C-PCM and a vacuum, 7 runs (1 to 26 atoms): 8 to 1,342 s each on 4 vCPUs (AMD EPYC, Intel Xeon).", "def2-TZVPD single points in PySCF, in four functionals in SMD water, and in ωB97M-V also in C-PCM and a vacuum, 4 runs (28 to 31 atoms): 669 to 953 s each on 8 vCPUs (AMD EPYC).", "vibrations by B3LYP-D4 in C-PCM water, in PySCF, 5 runs (20 to 28 atoms): 504 to 1,871 s each on 16 vCPUs (AMD EPYC, Intel Xeon).", "a search of outer waters by a learned potential (OrbMol-v2, with a cheap continuum), 9 runs (37 to 64 atoms): 409 to 1,985 s each on 32 vCPUs (AMD EPYC, Intel Xeon).", "relaxation with outer waters by B3LYP-D4 in C-PCM water, in PySCF, 11 runs (59 to 64 atoms): 1,048 to 1,928 s each on 32 vCPUs (AMD EPYC, Intel Xeon).", "a search of outer waters by a learned potential (OrbMol-v2, with a cheap continuum), with a closed-shell stand-in for the centre, 6 runs (59 to 64 atoms): 1,114 to 2,277 s each on 32 vCPUs (AMD EPYC, Intel Xeon).", "relaxation with outer waters in PySCF, with no result as it ran out of memory: 476 s on 16 vCPUs (AMD EPYC).", "relaxation with outer waters by B3LYP-D4 in C-PCM water, in PySCF (64 atoms): 1,196 s on 60 vCPUs (AMD EPYC).", "def2-TZVPD single points in PySCF, in three functionals in SMD water, 6 runs (59 to 64 atoms): 1,288 to 2,083 s each on 32 vCPUs (AMD EPYC, Intel Xeon).", "vibrations with outer waters by B3LYP-D4 in C-PCM water, in PySCF, 14 runs (37 to 64 atoms): 590 to 4,375 s each on 32 vCPUs (AMD EPYC, Intel Xeon).", "single point by B3LYP-D4 in C-PCM water, in PySCF (1 atoms): 10 s on 4 vCPUs (AMD EPYC).", "relaxation with outer waters by B3LYP-D4 in C-PCM water, in PySCF, 3 runs (37 atoms): 219 to 625 s each on 16 vCPUs (AMD EPYC).", "def2-TZVPD single points in PySCF, in three functionals in SMD water, 3 runs (37 atoms): 510 to 528 s each on 8 vCPUs (AMD EPYC).", "a search by a learned potential (OrbMol-v2, with a cheap continuum and a closed-shell stand-in for the centre), with single points and forces by B3LYP-D4 in C-PCM water in PySCF (26 atoms): 699 s on 8 vCPUs (Intel Xeon)."]}